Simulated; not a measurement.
{"formula": "Ti6IrSn", "space_group": "Pm-3", "property": "plasma frequency and Fermi velocity", "method": {"name": "r²SCAN", "program": "The DFT code and BoltzTraP2 26.3.1", "known_error": "In our tests on 28 metals, its plasma frequencies missed the measured ones by 13% in the median and were mostly too high, most of all in the magnets Fe and FeSn, at 1.7 and 2.6 times the measured."}, "notes": ["BoltzTraP2 interpolated the bands from 2613 irreducible k-points. The sums over the Fermi surface are at 300 K, without spin–orbit coupling. The plasma frequency is Drude's, unscreened. All electrons are taken to have one mean free path λ, which isn't calculated. Correlations that make electrons heavier are left out.", "These are the figures of the magnetic order that is given, and can change much with that order."], "caution": "The crystal's structure or ground state is in some doubt; see the notes after the results.", "values": {"plasma_frequency_eV": 2.17, "rms_fermi_velocity_1e5_m_per_s": 1.76, "resistivity_times_mean_free_path_1e-16_ohm_m2": 19.8}, "structure": {"cell": {"a": 5.106}, "sites": [["Ti", "6f", 0.2367, 0, 0.5], ["Ir", "1a", 0, 0, 0], ["Sn", "1b", 0.5, 0.5, 0.5]], "relaxed_in": "r²SCAN", "starting_structure": "a calculated one from the Open Quantum Materials Database"}, "ground_state": {"method": "r²SCAN", "program": "dft", "energy_above_hull_meV_per_atom": 36, "magnetic_order": "antiferromagnetic", "kind_of_order_is_decided_in_this_method": false}, "notes_on_the_results": {"notes": ["On their own k-mesh, these sums have 0.97 states per eV and atom at the Fermi level.", "The remaining notes are on the crystal's structure and ground state.", "The magnetic order is undecided, since the lowest states are too close to rank with confidence. DFT often gives a metal weak moments that the real one lacks, so this one's may not be real."]}, "run_times": {"this_property": ["r²SCAN single point with band energies, 14 runs (16 atoms, 7×7×7 k-mesh, spin-polarised): from 40 s (bands at 60 k-points) to 1.9 min (bands at 320 k-points) on 16 vCPUs (AMD EPYC), summing to 19 min.", "BoltzTraP2, band interpolation and Boltzmann transport, 5 runs (16 atoms, 26 bands): from 7 s (125 irreducible k-points) to 51 s (2,613 irreducible k-points) on 4 vCPUs (AMD EPYC), summing to 88 s.", "Together these used 5.1 vCPU-hours."]}}